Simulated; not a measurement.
{"formula": "Re6P13", "space_group": "R-3", "property": "electric field gradients and quadrupole couplings", "method": {"name": "r²SCAN", "program": "dft", "known_error": "In our tests on 74 crystals, 83 quadrupole couplings of various elements lay typically 10% from the measured ones, and within 25% four times in five, though small ones can be far off."}, "notes": ["The gradients are for atoms at rest. Vzz is the tensor's principal value of largest size. A coupling is the size of eQVzz/h, for the isotope's tabulated quadrupole moment Q (Stone, IAEA, INDC(NDS)-0833, 2021). A site's number counts its element's sites in the structure's order. The gradients are calculated with harder PAW data than usual, which can change the gradients at elements other than Re by about a tenth.", "Spin–orbit coupling is left out, which can move the gradients at and beside Re. In our tests it moved some heavy elements' by next to nothing, and Bi's in Bi₂Se₃ by over half."], "structure": {"cell": {"a": 15.699, "c": 8.357}, "sites": [["Re", "18f", 0.023, 0.4669, 0.1458], ["Re", "18f", 0.0415, 0.1869, 0.1892], ["P", "6c", 0, 0, 0.1311], ["P", "18f", 0.0111, 0.8125, 0.0865], ["P", "18f", 0.0144, 0.6135, 0.1052], ["P", "18f", 0.0509, 0.142, 0.4454], ["P", "18f", 0.0716, 0.5315, 0.4286]], "relaxed_in": "r²SCAN", "starting_structure": "a calculated one from the Materials Project"}, "values": {"sites": {"Re1": {"Vzz_1e21_V_per_m2": -22.9, "asymmetry": 0.67, "Vzz_axis": "at right angles to c", "isotope": "187Re", "quadrupole_coupling_size_MHz": 1073, "highest_NQR_line_MHz": 300}, "Re2": {"Vzz_1e21_V_per_m2": 19.2, "asymmetry": 0.53, "Vzz_axis": "at 90° to its shortest bond (to P)", "isotope": "187Re", "quadrupole_coupling_size_MHz": 902, "highest_NQR_line_MHz": 258}, "P1": {"Vzz_1e21_V_per_m2": 0.88, "asymmetry": 0.0}, "P2": {"Vzz_1e21_V_per_m2": -6.38, "asymmetry": 0.79}, "P3": {"Vzz_1e21_V_per_m2": -4.97, "asymmetry": 0.54}, "P4": {"Vzz_1e21_V_per_m2": 4.87, "asymmetry": 0.59}, "P5": {"Vzz_1e21_V_per_m2": -6.38, "asymmetry": 0.68}}}, "ground_state": {"method": "r²SCAN", "program": "dft", "energy_above_hull_meV_per_atom": 3, "magnetic_order": "none"}, "notes_on_the_results": {"notes": ["By Löwdin's projections, Re1's d orbitals hold 6.14 electrons, and dxy + dx²−y² − (dxz + dyz)/2 − dz² is −0.27, with z along the axis of Vzz; Re2's d orbitals hold 6.13 electrons, and dxy + dx²−y² − (dxz + dyz)/2 − dz² is +0.19, with z along the axis of Vzz. These counts move charge from anions to cations, so they compare only between sites with like neighbours, and to about 0.03 electron. A positive imbalance makes Vzz more positive, but uneven p orbitals, which aren't counted, often outweigh it.", "At P1, P2, P3, P4 and P5, a coarser mesh of k-points may change the gradient by up to a quarter, or by 0.04 × 10²¹ V/m² where it is small.", "The remaining notes are on the crystal's structure and ground state.", "The ground state's Fermi level lies about 0.3 eV below a gap of about 0.7 eV, with 4 holes between them for every 38 atoms."]}, "run_times": {"this_property": ["r²SCAN single point with electric field gradients, 2 runs (38 atoms, 800 eV cutoff): 50 s (112 k-points) and 2.0 min (200 k-points) on 16 vCPUs (AMD EPYC).", "r²SCAN single point (38 atoms, 175 k-points): 36 s on 16 vCPUs (AMD EPYC).", "Together these used 55 vCPU-minutes."]}}